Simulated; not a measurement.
{"formula": "InAsS3", "space_group": "Cmc2_1", "property": "band gap under pressure", "method": {"name": "r²SCAN+rVV10, from cells of slightly less and more volume with the shape and atoms relaxed, at 0 K", "program": "dft", "known_error": "In our tests of r²SCAN on nine mostly stiff crystals without moments, the gap's dE/d ln V was on average 1.0 eV from the measured one and its dE/dP 7 meV per GPa, though a soft crystal's error per GPa can be many times that."}, "notes": ["Its molecules, chains or layers are only weakly bound to one another, so the modulus, and any slope per GPa, is rough.", "The remaining notes are on the crystal's structure and ground state.", "The gap in r²SCAN+rVV10 is typically 20 to 30% too narrow, by our tests."], "caution": "Some of these results are doubtful; see the notes after them.", "structure": {"cell": {"a": 3.692, "b": 18.704, "c": 6.313}, "sites": [["In", "4a", 0, 0.164, 0], ["As", "4a", 0, 0.3546, 0.001], ["S", "4a", 0, 0.0803, 0.3419], ["S", "4a", 0, 0.2505, 0.6501], ["S", "4a", 0, 0.4137, 0.3225]], "relaxed_in": "r²SCAN+rVV10", "starting_structure": "a calculated one from the Alexandria database"}, "values": {"gap_slope_with_pressure_meV_per_GPa": -50.8, "gap_slope_with_log_volume_eV": 1.65, "least_direct_gap_slope_with_log_volume_eV": 1.74, "hydrostatic_bulk_modulus_GPa": 32.5}, "ground_state": {"method": "r²SCAN+rVV10", "program": "dft", "energy_above_hull_meV_per_atom": 40, "band_gap_eV": 1.12, "magnetic_order": "none"}, "notes_on_the_results": {"notes": ["With 2% less and more volume (steps of 0.02 in ln V), and the shape and atoms relaxed, the pressure changes by +0.74 and −0.56 GPa, which is a bulk modulus of 32.5 GPa. Each 1% of volume changes a by 0.09%, b by 0.70% and c by 0.21%.", "The r²SCAN+rVV10 gap changes by −36 meV when squeezed and by +30 meV when stretched, so dE/d ln V is 1.65 eV and dE/dP is −50.8 meV per GPa.", "The least direct gap changes by −39 meV when squeezed and by +30 meV when stretched, so its dE/d ln V is 1.74 eV and its dE/dP is −53.5 meV per GPa.", "In this method a strain lowers the structure's energy, so it is mechanically unstable, and these results are for it with its symmetry kept."]}, "run_times": {"this_property": ["r²SCAN+rVV10 relaxation in a fixed cell, 8 runs (10 atoms, 200 k-points): from 7 s (1 step) to 25 s (7 steps) on 16 vCPUs (AMD EPYC), summing to 2.0 min.", "r²SCAN+rVV10 single point with band energies (10 atoms, 40 k-points, bands at 66 k-points): 19 s on 4 vCPUs (AMD EPYC).", "r²SCAN+rVV10 single point with band energies, 2 runs (10 atoms, 40 k-points, bands at 66 k-points): 8 s each on 16 vCPUs.", "Together these used 37 vCPU-minutes."]}}